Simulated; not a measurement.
{"material": "HfS₂ on Cu₂WS₄", "family": "stacked monolayers of unlike semiconductors", "design": {"first": "Cu2WS4", "second": "HfS2"}, "what": "The band offsets of one monolayer on another. The barrier for an electron is the second sheet's conduction edge less the first's, and for a hole the first's valence edge less the second's. Where a sheet's two faces are of different elements, the one named last faces the other sheet. A polar sheet's free structure may be given either way up. No sheet's stability was tested. Structures are Cartesian, in Å.", "method": "Each free sheet is relaxed in r²SCAN+rVV10 within its structure type, after a rough relaxation in PBEsol. Its band edges against the vacuum are HSE06's, with r²SCAN's shift by spin–orbit coupling. A slightly strained common cell, relaxed in r²SCAN+rVV10, adds the dipole that joining makes. It stands for a twisted or incommensurate stack, on which the spacing and binding depend. The sheets' mixing of states and screening of each other are left out, as are excitons, and an alloy is one ordered cell. All is in VASP, without spin polarisation.", "check_against_measurements": {"summary": "No barrier for electrons was scored against a measurement in this family. Five between dichalcogenides of Mo, W or Pt were missed by 0.07 eV on average (Baranowski 2017, Li 2021, Catanzaro 2023, Zhao 2024, Zhang 2025). The one that was found for another sheet, from MoS₂ into BN, is converted from two measurements for holes that disagree (Xing 2020, Huberich 2026), and the calculation is 1.3 eV under their mean. The barrier for holes failed its check, mostly through doubtful measurements that it missed by up to 2.8 eV, as from WSe₂ into SnS₂ (Zribi 2019). It was 0.4 to 0.5 eV too small into BN from three dichalcogenides (Ulstrup 2019, Sushko 2020, Magorrian 2022), and 0.4 too large from MoSe₂ into PbI₂ (Xiao 2020). From WS₂ into GaS it is 0.97 eV, against 0.58 for stoichiometric GaS and 0.92 for a sulphur-poor film (Lu 2021). The least change below is a guess from those misses. No binding energy was checked.", "properties": {"barrier for electrons": {"bar": "unchecked", "least_change_taken_as_resolved": "0.6 eV"}}, "failed": {"barrier for holes": "an error in a change of 1.12 eV, against a bar of 0.35 and 1.07 for predicting no change, mostly through three doubtful measurements among nine"}}, "caution": "Some of these results are doubtful; see the notes after them.", "first": {"name": "Cu2WS4", "formula": "Cu2WS4", "structure_type": "tetrahedra that share edges", "edges_against_the_facing_vacuum_eV": {"r2SCAN": {"valence": -5.864, "conduction": -4.085}, "HSE06": {"valence": -6.38, "conduction": -3.859}, "HSE06_with_spin_orbit_shift": {"valence": -6.376, "conduction": -3.891}}, "edges_in_this_cell's_zone": ["0.82 Å⁻¹ from Γ", "0.06 Å⁻¹ from Γ"], "gap_eV": 2.485, "least_direct_gap_eV": 2.894, "vacuum_rise_from_far_to_facing_side_eV": 0.0, "before_relaxing": {"symbols": ["Cu", "S", "S", "W", "S", "S", "Cu"], "cell": [[5.444, 0.0, 0.0], [0.0, 5.444, 0.0], [0.0, 0.0, 16.394408]], "positions": [[2.722, 0.0, 8.197204], [1.296216, 1.296216, 7.0], [4.147784, 1.296216, 9.394408], [0.0, 0.0, 8.197204], [1.296216, 4.147784, 9.394408], [4.147784, 4.147784, 7.0], [0.0, 2.722, 8.197204]]}, "relaxed": {"symbols": ["Cu", "S", "S", "W", "S", "S", "Cu"], "cell": [[5.394878, 0.0, 0.0], [0.0, 5.394878, 0.0], [0.0, 0.0, 16.58232]], "positions": [[2.697439, 0.0, 8.29116], [1.288428, 1.288428, 7.0], [4.10645, 1.288428, 9.58232], [0.0, 0.0, 8.29116], [1.288428, 4.10645, 9.58232], [4.10645, 4.10645, 7.0], [0.0, 2.697439, 8.29116]]}}, "second": {"name": "HfS2", "formula": "HfS2", "structure_type": "octahedra, like CdI₂", "edges_against_the_facing_vacuum_eV": {"r2SCAN": {"valence": -6.692, "conduction": -5.065}, "HSE06": {"valence": -6.999, "conduction": -4.911}, "HSE06_with_spin_orbit_shift": {"valence": -6.925, "conduction": -4.918}}, "edges_in_this_cell's_zone": ["Γ", "M"], "gap_eV": 2.007, "least_direct_gap_eV": 2.883, "vacuum_rise_from_far_to_facing_side_eV": 0.0, "before_relaxing": {"symbols": ["S", "Hf", "S"], "cell": [[3.6465, 0.0, 0.0], [-1.82325, 3.157962, 0.0], [0.0, 0.0, 16.877623]], "positions": [[-0.0, 2.105308, 7.0], [0.0, 0.0, 8.438812], [1.82325, 1.052654, 9.877623]]}, "relaxed": {"symbols": ["S", "Hf", "S"], "cell": [[3.628752, 0.0, 0.0], [-1.814376, 3.142591, 0.0], [0.0, 0.0, 16.875097]], "positions": [[-0.0, 2.095061, 7.0], [-0.0, 0.0, 8.437548], [1.814376, 1.04753, 9.875097]]}}, "alignment": "type II, with electrons in HfS₂ and holes in Cu₂WS₄, 1.50 eV apart", "barriers_from_first_into_second_eV": {"electron": -0.981, "hole": 0.503}, "stack": {"principal_strains": [[0.0045, -0.0145], [0.0151, -0.0044]], "spacing_A": 3.253, "rigid_binding_meV_per_A2": 12.42, "rise_of_second_sheet_by_the_dipole_eV": 0.045, "before_relaxing": {"symbols": ["Cu", "S", "S", "W", "S", "S", "Cu", "Cu", "S", "S", "W", "S", "S", "Cu", "Cu", "S", "S", "W", "S", "S", "Cu", "Cu", "S", "S", "W", "S", "S", "Cu", "Cu", "S", "S", "W", "S", "S", "Cu", "Cu", "S", "S", "W", "S", "S", "Cu", "S", "Hf", "S", "S", "Hf", "S", "S", "Hf", "S", "S", "Hf", "S", "S", "Hf", "S", "S", "Hf", "S", "S", "Hf", "S", "S", "Hf", "S", "S", "Hf", "S", "S", "Hf", "S", "S", "Hf", "S", "S", "Hf", "S", "S", "Hf", "S", "S", "Hf", "S", "S", "Hf", "S"], "cell": [[10.838113, 0.0, 0.0], [5.419057, 15.950538, 0.0], [0.0, 0.0, 22.859417]], "positions": [[8.128585, 10.633692, 8.29116], [9.543911, 9.3639, 7.0], [6.713259, 9.3639, 9.58232], [10.838113, 10.633692, 8.29116], [9.543911, 6.586638, 9.58232], [6.713259, 6.586638, 7.0], [10.838113, 7.975269, 8.29116], [8.128585, 5.316846, 8.29116], [9.543911, 4.047054, 7.0], [6.713259, 4.047054, 9.58232], [10.838113, 5.316846, 8.29116], [9.543911, 1.269792, 9.58232], [6.713259, 1.269792, 7.0], [10.838113, 2.658423, 8.29116], [13.547642, 10.633692, 8.29116], [4.124854, 9.3639, 7.0], [12.132316, 9.3639, 9.58232], [5.419057, 10.633692, 8.29116], [4.124854, 6.586638, 9.58232], [12.132316, 6.586638, 7.0], [5.419057, 7.975269, 8.29116], [2.709528, 5.316846, 8.29116], [4.124854, 4.047054, 7.0], [12.132316, 4.047054, 9.58232], [5.419057, 5.316846, 8.29116], [4.124854, 1.269792, 9.58232], [1.294202, 1.269792, 7.0], [5.419057, 2.658423, 8.29116], [2.709528, 0.0, 8.29116], [9.543911, 14.680746, 7.0], [6.713259, 14.680746, 9.58232], [5.419057, 0.0, 8.29116], [9.543911, 11.903484, 9.58232], [6.713259, 11.903484, 7.0], [10.838113, 13.292115, 8.29116], [8.128585, 0.0, 8.29116], [14.962968, 14.680746, 7.0], [12.132316, 14.680746, 9.58232], [0.0, 0.0, 8.29116], [4.124854, 11.903484, 9.58232], [12.132316, 11.903484, 7.0], [5.419057, 13.292115, 8.29116], [3.922704, 10.803692, 15.859417], [14.760818, 12.93043, 14.421869], [12.954466, 11.867062, 12.98432], [11.148113, 10.803692, 15.859417], [11.148113, 12.93043, 14.421869], [9.341761, 11.867062, 12.98432], [12.954466, 7.613584, 15.859417], [12.954466, 9.740323, 14.421869], [11.148113, 8.676954, 12.98432], [7.535409, 10.803692, 15.859417], [7.535409, 12.93043, 14.421869], [5.729057, 11.867062, 12.98432], [9.341761, 7.613584, 15.859417], [9.341761, 9.740323, 14.421869], [7.535409, 8.676954, 12.98432], [11.148113, 4.423476, 15.859417], [11.148113, 6.550215, 14.421869], [9.341761, 5.486846, 12.98432], [5.729057, 7.613584, 15.859417], [5.729057, 9.740323, 14.421869], [3.922704, 8.676954, 12.98432], [7.535409, 4.423476, 15.859417], [7.535409, 6.550215, 14.421869], [5.729057, 5.486846, 12.98432], [9.341761, 1.233369, 15.859417], [9.341761, 3.360108, 14.421869], [7.535409, 2.296739, 12.98432], [3.922704, 4.423476, 15.859417], [3.922704, 6.550215, 14.421869], [2.116352, 5.486846, 12.98432], [5.729057, 1.233369, 15.859417], [5.729057, 3.360108, 14.421869], [3.922704, 2.296739, 12.98432], [12.954466, 13.993799, 15.859417], [7.535409, 0.17, 14.421869], [11.148113, 15.057169, 12.98432], [2.116352, 1.233369, 15.859417], [2.116352, 3.360108, 14.421869], [11.148113, 2.296739, 12.98432], [9.341761, 13.993799, 15.859417], [3.922704, 0.17, 14.421869], [7.535409, 15.057169, 12.98432], [5.729057, 13.993799, 15.859417], [0.31, 0.17, 14.421869], [14.760818, 15.057169, 12.98432]]}, "relaxed": {"symbols": ["Cu", "S", "S", "W", "S", "S", "Cu", "Cu", "S", "S", "W", "S", "S", "Cu", "Cu", "S", "S", "W", "S", "S", "Cu", "Cu", "S", "S", "W", "S", "S", "Cu", "Cu", "S", "S", "W", "S", "S", "Cu", "Cu", "S", "S", "W", "S", "S", "Cu", "S", "Hf", "S", "S", "Hf", "S", "S", "Hf", "S", "S", "Hf", "S", "S", "Hf", "S", "S", "Hf", "S", "S", "Hf", "S", "S", "Hf", "S", "S", "Hf", "S", "S", "Hf", "S", "S", "Hf", "S", "S", "Hf", "S", "S", "Hf", "S", "S", "Hf", "S", "S", "Hf", "S"], "cell": [[10.838113, 0.0, 0.0], [5.419057, 15.950538, 0.0], [0.0, 0.0, 22.711249]], "positions": [[8.125912, 10.635863, 8.296203], [9.543622, 9.356688, 7.00273], [6.711516, 9.363176, 9.596909], [10.841259, 10.633968, 8.294844], [9.542348, 6.597857, 9.595028], [6.71427, 6.591631, 7.005628], [10.839886, 7.976058, 8.302659], [8.130128, 5.314366, 8.299457], [9.541262, 4.040682, 7.00474], [6.712096, 4.042007, 9.601971], [10.837467, 5.317123, 8.301605], [9.542519, 1.273997, 9.606225], [6.716256, 1.278663, 7.006215], [10.834392, 2.658732, 8.300997], [13.546758, 10.637193, 8.297891], [4.122901, 9.357314, 7.003589], [12.139428, 9.362635, 9.596922], [5.416657, 10.635757, 8.298249], [4.124624, 6.587258, 9.605633], [12.134978, 6.590373, 7.005168], [5.417696, 7.974702, 8.303798], [2.710694, 5.31358, 8.300671], [4.121922, 4.039662, 7.004784], [12.128245, 4.03946, 9.602242], [5.418152, 5.315977, 8.301493], [4.126083, 1.267918, 9.598653], [1.295894, 1.277537, 7.008076], [5.416562, 2.658868, 8.299855], [2.708795, -0.00127, 8.303068], [9.541326, 14.672531, 7.005205], [6.709079, 14.670601, 9.594463], [5.421769, -0.002643, 8.298232], [9.542154, 11.915304, 9.580112], [6.714913, 11.911031, 7.00254], [10.843611, 13.292155, 8.294991], [8.130119, 0.000605, 8.303288], [14.959289, 14.673884, 7.005667], [12.139255, 14.673024, 9.594908], [-0.002322, 0.000337, 8.302082], [4.123117, 11.910332, 9.599493], [12.137144, 11.911203, 7.0], [5.420004, 13.290411, 8.29753], [3.92087, 10.812386, 15.704463], [14.76096, 12.93097, 14.274772], [12.952535, 11.858149, 12.842061], [11.152389, 10.811972, 15.708614], [11.147499, 12.930515, 14.281543], [9.341691, 11.855895, 12.870324], [12.955438, 7.622594, 15.705931], [12.952267, 9.739417, 14.276209], [11.142426, 8.666433, 12.853253], [7.533165, 10.811271, 15.710168], [7.5342, 12.930759, 14.282534], [5.734398, 11.860091, 12.845224], [9.3429, 7.619432, 15.71077], [9.340074, 9.737059, 14.287108], [7.541392, 8.665581, 12.856676], [11.14884, 4.430902, 15.709072], [11.147339, 6.549463, 14.279442], [9.342563, 5.472827, 12.853001], [5.72622, 7.623672, 15.706964], [5.727667, 9.7414, 14.276815], [3.923262, 8.671903, 12.839253], [7.535107, 4.429694, 15.70904], [7.534319, 6.547714, 14.279495], [5.730941, 5.481059, 12.848368], [9.341475, 1.239858, 15.706894], [9.340692, 3.359202, 14.27821], [7.534097, 2.288212, 12.843374], [3.922538, 4.434487, 15.707544], [3.923083, 6.550558, 14.276709], [2.114773, 5.481378, 12.846825], [5.73343, 1.243413, 15.707673], [5.728723, 3.36177, 14.279018], [3.921742, 2.295315, 12.858363], [12.956803, 14.000116, 15.705676], [7.534337, 0.169347, 14.276349], [11.143816, 15.051146, 12.857027], [2.117742, 1.242591, 15.708557], [2.114717, 3.361967, 14.279451], [11.149248, 2.288092, 12.845698], [9.344851, 14.002501, 15.711249], [3.922623, 0.169698, 14.285123], [7.540462, 15.051546, 12.860068], [5.728007, 14.001628, 15.708239], [0.308605, 0.171229, 14.277604], [14.761958, 15.04976, 12.838376]]}}, "notes_on_the_results": {"warnings": ["One barrier is too near zero for this method to settle the type of alignment."]}, "run_times": ["r²SCAN+rVV10 relaxation of a free sheet in VASP, on 6×6 k-points (7 atoms): 570 s on 16 vCPUs (AMD EPYC).", "r²SCAN and HSE06 bands of a free sheet in VASP, on 10×10 k-points (7 atoms): 1,432 s on 16 vCPUs (AMD EPYC).", "r²SCAN bands of a free sheet with spin–orbit coupling in VASP, on 20×20 k-points (7 atoms): 1,313 s on 16 vCPUs (Intel Xeon).", "r²SCAN+rVV10 relaxation of a free sheet in VASP, on 9×9 k-points (3 atoms): 265 s on 16 vCPUs (Intel Xeon).", "r²SCAN and HSE06 bands of a free sheet in VASP, on 18×18 k-points (3 atoms): 206 s on 16 vCPUs (Intel Xeon).", "r²SCAN bands of a free sheet with spin–orbit coupling in VASP, on 36×36 k-points (3 atoms): 525 s on 16 vCPUs (AMD EPYC).", "r²SCAN+rVV10 search for the stack's spacing in VASP, on 2×2 k-points (87 atoms): 3,521 s on 60 vCPUs (Intel Xeon).", "r²SCAN+rVV10 relaxation of the stack in VASP, on 2×2 k-points (87 atoms): 2,043 s on 60 vCPUs (Intel Xeon).", "r²SCAN+rVV10 energy and dipole of the stack in VASP, on 2×2 k-points (87 atoms): 1,717 s on 60 vCPUs (AMD EPYC).", "r²SCAN+rVV10 energy and dipole of the stack's lower sheet in VASP, on 2×2 k-points (42 atoms): 267 s on 60 vCPUs (Intel Xeon).", "r²SCAN+rVV10 energy and dipole of the stack's upper sheet in VASP, on 2×2 k-points (45 atoms): 462 s on 60 vCPUs (Intel Xeon)."]}